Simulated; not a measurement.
{"formula": "C8H6N3NaO2", "space_group": "C2/c", "property": "Bader charges", "method": {"name": "r²SCAN+rVV10, with Bader's analysis of the density", "program": "our DFT code", "known_error": "In our tests on over 100 crystals, our DFT code's and VASP's mean charges of an element differed by 0.01 e in the median, and by about 0.3 e at most, in perchlorates, where our DFT code's match a calculation with all the electrons."}, "notes": ["Sites are numbered by element in the order of the structure's list, and are given only where an element's atoms differ by 0.05 e or more.", "A Bader charge is not an oxidation state: in a salt it's usually smaller, and in an alloy it also counts how the atoms share the space.", "Our own script averages the atoms' charges, and gives any maximum of the density on a bond between two like atoms of a non-metal or metalloid to those atoms.", "The remaining notes are on the crystal's structure and ground state.", "The gap in r²SCAN+rVV10 is typically 20 to 30% too narrow, by our tests."], "values": {"mean_charges_e": {"Na": 0.9, "C": 0.36, "O": -1.32, "N": -0.53, "H": 0.08}, "charges_of_unlike_sites_e": {"C1": -0.02, "C2": 0.44, "C3": -0.03, "C4": 1.8, "C5": 0.31, "C6": 0.42, "C7": -0.01, "C8": -0.04, "N1": -0.61, "N2": -0.11, "N3": -0.88, "H1": 0.06, "H2": 0.04, "H3": 0.08, "H4": 0.1, "H5": 0.14, "H6": 0.06}, "mean_basin_volumes_Å3": {"Na": 8.9, "C": 9.4, "O": 17.5, "N": 12.9, "H": 6.2}}, "structure": {"cell": {"a": 11.94, "b": 4.624, "c": 28.603, "beta": 94.21}, "sites": [["Na", "8f", 0.1111, 0.2347, 0.0197], ["C", "8f", 0.0481, 0.0196, 0.185], ["C", "8f", 0.0941, 0.1491, 0.6506], ["C", "8f", 0.1198, 0.2062, 0.2103], ["C", "8f", 0.1552, 0.3036, 0.4559], ["C", "8f", 0.174, 0.1152, 0.4132], ["C", "8f", 0.2089, 0.127, 0.6433], ["C", "8f", 0.2178, 0.4412, 0.8311], ["C", "8f", 0.235, 0.2253, 0.2023], ["O", "8f", 0.0762, 0.2235, 0.4794], ["O", "8f", 0.2161, 0.4792, 0.964], ["N", "8f", 0.0472, 0.3512, 0.6199], ["N", "8f", 0.1262, 0.4508, 0.5953], ["N", "8f", 0.2243, 0.3204, 0.6089], ["H", "8f", 0.0401, -0.0065, 0.8085], ["H", "8f", 0.0881, 0.3444, 0.2369], ["H", "8f", 0.1028, 0.1517, 0.3877], ["H", "8f", 0.1298, 0.4271, 0.8381], ["H", "8f", 0.175, 0.1124, 0.9231], ["H", "8f", 0.2131, 0.1253, 0.7764]], "relaxed_in": "r²SCAN+rVV10", "starting_structure": "a measured one from the Crystallography Open Database"}, "ground_state": {"method": "r²SCAN+rVV10", "program": "our DFT code", "energy_above_hull_meV_per_atom": 226, "magnetic_order": "none"}, "notes_on_the_results": {"notes": ["The remaining notes are on the crystal's structure and ground state.", "Its volume ends 6% smaller than in the measured structure from which it began. The calculation leaves out thermal and zero-point expansion."]}, "run_times": {"this_property": ["Our DFT code, r²SCAN+rVV10 single point with Bader charges (80 atoms, 60 k-points): 73 s on 16 vCPUs (AMD EPYC)."]}}